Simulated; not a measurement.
{"formula": "Rb4DyHo3Se8", "space_group": "R-3m", "property": "band gap", "method": {"name": "HSE06, without phonons or spin–orbit coupling", "program": "our DFT code", "known_error": "In our tests on six semiconductors with 4f electrons in the core, HSE06's gap was narrower than the measured one, mostly an edge of absorption, by 0.35 eV on average and by up to 0.6."}, "notes": ["Whether the gap is direct is left open, since the calculated cell is nearly 4 copies of a smaller one, whose bands it folds together.", "Real 4f levels can lie within the gap, and absorb light below it.", "The remaining notes are on the crystal's structure and ground state.", "Dy and Ho are calculated as trivalent, with their 4f electrons held in the core, so those moments and levels are left out. Their PAW files are pslibrary's, regenerated with an added f projector that was set by agreement with VASP."], "structure": {"cell": {"a": 8.346, "c": 23.671}, "sites": [["Rb", "3a", 0, 0, 0], ["Rb", "9e", 0.5, 0, 0], ["Dy", "3b", 0, 0, 0.5], ["Ho", "9d", 0.5, 0, 0.5], ["Se", "6c", 0, 0, 0.2321], ["Se", "18h", 0.1662, 0.8338, 0.1011]], "relaxed_in": "r²SCAN+rVV10", "starting_structure": "a calculated one from the Alexandria database"}, "values": {"band_gap_eV": 2.71, "gap_type": null, "least_direct_gap_eV": null}, "ground_state": {"method": "r²SCAN+rVV10", "program": "our DFT code", "energy_above_hull_meV_per_atom": 0, "band_gap_eV": 2.24, "magnetic_order_without_4f_moments": "none"}, "run_times": {"this_property": ["Our DFT code, HSE06 single point with band energies (16 atoms, 25 k-points, bands at 2 k-points): 1.7 min on 16 vCPUs (AMD EPYC)."]}}